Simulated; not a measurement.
{"material": "AlN with Si on 18.8% of the cation sites and compensating vacancies on 6.25% of the cation sites, stress-free", "series": ["AlN with 9 X on cation sites and 3 cation vacancies, in a cell of 48 formula units, stress-free: the element X changes", "AlN with 3n Si on cation sites and n cation vacancies, in a cell of 48 formula units, stress-free: the number n changes", "Wurtzites with 9 Si on cation sites and 3 cation vacancies, in a cell of 48 formula units, stress-free: the host changes"], "method": "Plane-wave PAW DFT in our DFT code, with static nuclei, in a neutral periodic cell of 48 formula units, Al36Si9N48. Structures were searched with the learned potential PET-MAD, which also proposed the steps, and relaxed on r²SCAN+rVV10's forces at the k-point (¼, ¼, ¼). Values in r²SCAN, PBEsol and LDA are each relaxed again in that functional, on its own lattice, and HSE06's are single points on the r²SCAN+rVV10 structures. Energies, gaps and charges are taken on four k-points that include Γ, after a search for lower electronic states, which also tries spin in the main method, and in the others if the gap is narrow. A gap is between the last filled and the first empty level there, a defect's included. The smooth cutoff is centred at 570 eV, or 510 eV in HSE06. The cell's size and c/a are free, and it keeps its hexagonal or cubic shape. The cations are in one fixed quasi-random arrangement. Coordinations are Hoppe's effective ones, with their weighted bond lengths. PET-MAD tried each compensating vacancy or guest anion on each site in turn, separately in each stress-free phase. The layered structure is the wurtzite's own cell, relaxed with each column's mean buckling held at zero, so it needn't be a minimum. Rock salt and zinc blende have a quasi-random arrangement of their own. Two cells' levels are lined up by the mean electrostatic potential at their N atoms. There is no vibrational, surface or interface energy.", "known_errors": ["The checks against measurements give mean differences, for r²SCAN+rVV10 unless another method is named. Our marks were set beforehand. A value's is in brackets, and changes between compositions or stresses have to be within 50% of their size, with 80% going the right way.", "The lattice constant a, against AlScN and GaScN films: 0.8% off on 13 values (mark 1%); the changes are 31% off; 9 of 9 go the right way. This met our marks.", "The ratio c/a, against AlScN, AlBN, GaScN and ZnMgO films: 0.9% off on 20 values (mark 1.5%); the changes are 33% off; 12 of 12 go the right way. This met our marks.", "The HSE06 gap, against AlScN, AlBN, AlYN and ZnMgO films: 12% off on 13 values (mark 10%); the changes are 39% off; 7 of 8 go the right way. This missed our marks.", "The dopant's share past which rock salt is lower than wurtzite, against where it first appears in films: 33% off on 4 values (mark 25%). This missed our marks. It's 49% against 35 to 40% in AlScN, 37% against 58% in ZnMgO, and 19% against 30% in AlCrN.", "Other dopants weren't checked, nor the effects of vacancies or strain.", "VASP's r²SCAN+rVV10 differs by 1% on 7 energies (of 339 meV per formula unit on average).", "In undoped crystals, on 33 energies (of 350 meV per formula unit on average), the differences from the RPA are 3% for r²SCAN+rVV10, 5% for r²SCAN, 9% for PBEsol, 6% for LDA and 4% for HSE06.", "A doped cell's stress-free phases are searched twice, the second time harder. So a lower form may remain.", "Another quasi-random arrangement of the dopants changed 36 energies between phases by 5% on average, and 27 meV per formula unit at most."], "energy_over_the_wurtzite_phase_meV_per_formula_unit": {"layered hexagonal (held flat)": {"r²SCAN+rVV10": 230.8, "r²SCAN": 241.5, "PBEsol": 192.7, "LDA": 188.2, "HSE06": 228.6, "methods_agree_on_the_sign": "yes"}, "rock salt": {"r²SCAN+rVV10": 343.0, "r²SCAN": 383.6, "PBEsol": 239.1, "LDA": 224.1, "HSE06": 331.7, "methods_agree_on_the_sign": "yes"}, "zinc blende": {"r²SCAN+rVV10": 64.0, "r²SCAN": 64.4, "PBEsol": 60.6, "LDA": 61.6, "HSE06": 68.9, "methods_agree_on_the_sign": "yes"}}, "lowest_of_these": {"r²SCAN+rVV10": "wurtzite", "r²SCAN": "wurtzite", "PBEsol": "wurtzite", "LDA": "wurtzite", "HSE06": "wurtzite"}, "changes": {"from": "AlN, stress-free", "the layered hexagonal (held flat) phase's energy over the wurtzite phase's, in meV per formula unit": {"r²SCAN+rVV10": 13.4, "r²SCAN": 14.1, "PBEsol": 8.0, "LDA": 7.0, "HSE06": 12.7, "methods_agree_on_the_sign": "yes"}, "the rock salt phase's energy over the wurtzite phase's, in meV per formula unit": {"r²SCAN+rVV10": 42.1, "r²SCAN": 41.4, "PBEsol": 30.4, "LDA": 30.1, "HSE06": 41.3, "methods_agree_on_the_sign": "yes"}, "the zinc blende phase's energy over the wurtzite phase's, in meV per formula unit": {"r²SCAN+rVV10": 16.1, "r²SCAN": 16.1, "PBEsol": 16.1, "LDA": 16.5, "HSE06": 16.6, "methods_agree_on_the_sign": "yes"}, "the wurtzite phase's gap, in eV": {"r²SCAN+rVV10": -1.06, "r²SCAN": -1.07, "PBEsol": -0.96, "LDA": -1.02, "HSE06": -1.01, "methods_agree_on_the_sign": "yes"}, "the wurtzite phase's last filled and first empty levels, in eV": {"HSE06": [1.22, 0.21]}}, "phases": {"wurtzite": {"search": "PET-MAD relaxed 211 starts, of which 201 kept this phase, and r²SCAN+rVV10 refined 10.", "r²SCAN+rVV10": {"a_A": 3.075, "c_A": 4.941, "c_over_a": 1.607, "mean_u": 0.3827, "least_and_most_buckling_of_a_column_A": [0.33, 0.74], "volume_per_cation_site_A3": 20.23, "by_element": {"Al": {"coordination": 3.9, "bond_A": 1.882, "bader_charge_e": 2.5}, "Si": {"coordination": 3.8, "bond_A": 1.752, "bader_charge_e": 3.16}, "N": {"coordination": 3.6, "bond_A": 1.848, "bader_charge_e": -2.47}}}, "r²SCAN": {"a_A": 3.079, "c_A": 4.948}, "PBEsol": {"a_A": 3.085, "c_A": 4.951}, "LDA": {"a_A": 3.061, "c_A": 4.914}, "gap_eV": {"r²SCAN+rVV10": 3.83, "r²SCAN": 3.83, "PBEsol": 3.15, "LDA": 3.4, "HSE06": 4.62}, "lowest_sites_found": [{"what": "cation vacancy", "bonded_sites": ["N", "N", "N", "N"], "nearest_dopant_A": 3.0, "nearest_vacancy_A": 4.3}, {"what": "cation vacancy", "bonded_sites": ["N", "N", "N", "N"], "nearest_dopant_A": 3.0, "nearest_vacancy_A": 4.3}, {"what": "cation vacancy", "bonded_sites": ["N", "N", "N", "N"], "nearest_dopant_A": 3.0, "nearest_vacancy_A": 5.3}]}, "layered hexagonal (held flat)": {"r²SCAN+rVV10": {"a_A": 3.237, "c_A": 4.16, "c_over_a": 1.285, "mean_u": 0.5, "least_and_most_buckling_of_a_column_A": [0.0, 0.0], "volume_per_cation_site_A3": 18.87, "by_element": {"Al": {"coordination": 4.5, "bond_A": 1.926, "bader_charge_e": 2.53}, "Si": {"coordination": 4.0, "bond_A": 1.791, "bader_charge_e": 3.16}, "N": {"coordination": 4.1, "bond_A": 1.892, "bader_charge_e": -2.49}}}, "r²SCAN": {"a_A": 3.239, "c_A": 4.168}, "PBEsol": {"a_A": 3.252, "c_A": 4.156}, "LDA": {"a_A": 3.228, "c_A": 4.117}, "gap_eV": {"r²SCAN+rVV10": 3.55, "r²SCAN": 3.56, "PBEsol": 2.9, "LDA": 3.03, "HSE06": 4.27}, "last_filled_and_first_empty_levels'_shifts_from_the_wurtzite_phase_eV": {"HSE06": [0.4, 0.06]}}, "rock salt": {"search": "PET-MAD relaxed 211 starts, of which 211 kept this phase, and r²SCAN+rVV10 refined 18.", "r²SCAN+rVV10": {"a_A": 4.005, "volume_per_cation_site_A3": 16.06, "by_element": {"Al": {"coordination": 5.8, "bond_A": 2.004, "bader_charge_e": 2.54}, "Si": {"coordination": 5.5, "bond_A": 1.895, "bader_charge_e": 3.16}, "N": {"coordination": 5.4, "bond_A": 1.979, "bader_charge_e": -2.5}}}, "r²SCAN": {"a_A": 4.01}, "PBEsol": {"a_A": 4.015}, "LDA": {"a_A": 3.982}, "gap_eV": {"r²SCAN+rVV10": 4.41, "r²SCAN": 4.41, "PBEsol": 3.6, "LDA": 3.71, "HSE06": 5.1}, "last_filled_and_first_empty_levels'_shifts_from_the_wurtzite_phase_eV": {"HSE06": [-0.22, 0.26]}, "lowest_sites_found": [{"what": "cation vacancy", "bonded_sites": ["N", "N", "N", "N", "N", "N"], "nearest_dopant_A": 2.8, "nearest_vacancy_A": 4.9}, {"what": "cation vacancy", "bonded_sites": ["N", "N", "N", "N", "N", "N"], "nearest_dopant_A": 2.8, "nearest_vacancy_A": 4.9}, {"what": "cation vacancy", "bonded_sites": ["N", "N", "N", "N", "N", "N"], "nearest_dopant_A": 2.8, "nearest_vacancy_A": 4.9}]}, "zinc blende": {"search": "PET-MAD relaxed 211 starts, of which 211 kept this phase, and r²SCAN+rVV10 refined 5.", "r²SCAN+rVV10": {"a_A": 4.329, "volume_per_cation_site_A3": 20.28, "by_element": {"Al": {"coordination": 3.9, "bond_A": 1.881, "bader_charge_e": 2.5}, "Si": {"coordination": 3.8, "bond_A": 1.754, "bader_charge_e": 3.15}, "N": {"coordination": 3.6, "bond_A": 1.848, "bader_charge_e": -2.46}}}, "r²SCAN": {"a_A": 4.334}, "PBEsol": {"a_A": 4.34}, "LDA": {"a_A": 4.307}, "gap_eV": {"r²SCAN+rVV10": 2.56, "r²SCAN": 2.6, "PBEsol": 1.96, "LDA": 1.97, "HSE06": 3.24}, "last_filled_and_first_empty_levels'_shifts_from_the_wurtzite_phase_eV": {"HSE06": [0.15, -1.23]}, "lowest_sites_found": [{"what": "cation vacancy", "bonded_sites": ["N", "N", "N", "N"], "nearest_dopant_A": 3.1, "nearest_vacancy_A": 5.3}, {"what": "cation vacancy", "bonded_sites": ["N", "N", "N", "N"], "nearest_dopant_A": 3.1, "nearest_vacancy_A": 5.3}, {"what": "cation vacancy", "bonded_sites": ["N", "N", "N", "N"], "nearest_dopant_A": 3.1, "nearest_vacancy_A": 5.3}]}}, "r²SCAN+rVV10_structure_of_the_wurtzite_phase": {"cell_A": [[9.225, 0.0, 0.0], [0.0, 10.652, 0.0], [0.0, 0.0, 9.881]], "fractional_positions": {"Al": "0.0062 0.9959 0.0022; 0.1661 0.2489 0.0038; 0.0012 0.1636 0.2511; 0.1647 0.4180 0.2537; 0.0014 0.9989 0.5000; 0.1671 0.2492 0.5006; 0.9996 0.1640 0.7522; 0.1617 0.4169 0.7508; 0.9970 0.5039 0.9973; 0.0017 0.6684 0.2465; 0.1791 0.9138 0.2442; 0.9940 0.5033 0.5004; 0.1699 0.7475 0.4879; 0.9997 0.6671 0.7564; 0.1694 0.9132 0.7540; 0.5001 0.2488 0.0021; 0.3371 0.1631 0.2493; 0.5021 0.4204 0.2561; 0.5010 0.2524 0.5000; 0.3310 0.1678 0.7519; 0.3278 0.5064 0.9974; 0.4926 0.7508 0.0037; 0.5029 0.7503 0.4926; 0.4988 0.9174 0.7413; 0.8336 0.2495 0.0021; 0.6652 0.1668 0.2495; 0.6620 0.9986 0.4959; 0.8336 0.2521 0.4975; 0.6681 0.1673 0.7488; 0.8294 0.4172 0.7499; 0.6675 0.5046 0.9916; 0.8316 0.7490 0.9982; 0.8283 0.9167 0.2492; 0.8295 0.7489 0.4969; 0.6642 0.6641 0.7511; 0.8306 0.9159 0.7479", "Si": "0.3302 0.0021 0.0039; 0.3362 0.9981 0.5020; 0.5044 0.4193 0.7531; 0.3361 0.6624 0.2499; 0.3386 0.4957 0.4983; 0.3364 0.6689 0.7523; 0.6672 0.0020 0.0052; 0.8371 0.4176 0.2559; 0.6645 0.6669 0.2550", "N": "0.0028 0.9936 0.1935; 0.1679 0.2527 0.1958; 0.0024 0.1650 0.4418; 0.1744 0.4235 0.4488; 0.0011 0.9958 0.6917; 0.1667 0.2509 0.6916; 0.9987 0.1660 0.9442; 0.1660 0.4156 0.9406; 0.9927 0.4969 0.1924; 0.1810 0.7424 0.2225; 0.9984 0.6684 0.4400; 0.1788 0.9215 0.4448; 0.9979 0.5001 0.6898; 0.1793 0.7423 0.6865; 0.9857 0.6631 0.9387; 0.1799 0.9358 0.9355; 0.3240 0.0091 0.1740; 0.5010 0.2553 0.1906; 0.3343 0.1560 0.4455; 0.4752 0.4103 0.4385; 0.3310 0.0039 0.6831; 0.4980 0.2610 0.6958; 0.3364 0.1623 0.9422; 0.4943 0.4136 0.9346; 0.3300 0.5053 0.1906; 0.4987 0.7177 0.1898; 0.3390 0.6517 0.4366; 0.4885 0.9197 0.4639; 0.3412 0.5029 0.6852; 0.4914 0.7451 0.6886; 0.3484 0.6595 0.9203; 0.4997 0.9273 0.9435; 0.6838 0.0116 0.1745; 0.8334 0.2606 0.1937; 0.6651 0.1675 0.4404; 0.8519 0.4086 0.4253; 0.6657 0.0022 0.6899; 0.8339 0.2496 0.6898; 0.6655 0.1594 0.9413; 0.8315 0.4128 0.9419; 0.6783 0.5021 0.1950; 0.8225 0.7454 0.1915; 0.6659 0.6818 0.4245; 0.8335 0.9191 0.4399; 0.6566 0.4959 0.7147; 0.8301 0.7494 0.6881; 0.6615 0.6735 0.9417; 0.8230 0.9217 0.9414"}}, "run_times": ["one phase's search with PET-MAD, and its r²SCAN+rVV10 relaxations in our DFT code, 6 runs (93 atoms): 339 to 1,703 s each on 8 vCPUs (AMD EPYC, Intel Xeon).", "one route's r²SCAN+rVV10 relaxations and elastic bands in our DFT code, with starts and steps from PET-MAD (93 atoms): 413 s on 8 vCPUs (AMD EPYC).", "r²SCAN+rVV10 single points in our DFT code, with a search for lower electronic states and Bader charges (93 atoms): 1,057 s on 8 vCPUs (Intel Xeon).", "the phases, bands and saddle relaxed again in r²SCAN, in our DFT code, with steps from PET-MAD (93 atoms): 259 s on 8 vCPUs (AMD EPYC).", "r²SCAN single points in our DFT code, with a search for lower electronic states (93 atoms): 302 s on 8 vCPUs (Intel Xeon).", "the phases, bands and saddle relaxed again in PBEsol, in our DFT code, with steps from PET-MAD (93 atoms): 623 s on 8 vCPUs (Intel Xeon).", "PBEsol single points in our DFT code, with a search for lower electronic states (93 atoms): 76 s on 8 vCPUs (Intel Xeon).", "the phases, bands and saddle relaxed again in LDA, in our DFT code, with steps from PET-MAD (93 atoms): 213 s on 8 vCPUs (AMD EPYC).", "LDA single points in our DFT code, with a search for lower electronic states (93 atoms): 55 s on 8 vCPUs (Intel Xeon).", "HSE06 single points in our DFT code, with a search for lower electronic states (93 atoms): 30 s on one H100."]}